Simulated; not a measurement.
{"formula": "C4H8ClNO2S", "space_group": "P2_1/c", "property": "orbital make-up of the electronic states", "method": {"name": "r²SCAN+rVV10, with Löwdin's projections of the states", "program": "our DFT code", "known_error": "In our tests on 61 crystals, our DFT code and VASP agreed within 0.05 eV on a centre and 1 point on a share nine times in ten, but another choice of orbitals often changes a share by 10 to 60% of itself, and typically moves a centre by 0.1 eV, or by 0.3 for an early metal's d and 0.7 for a metal's p."}, "notes": ["Our DFT code projects the states on free atoms' orbitals, made orthogonal by Löwdin's method, and our own script averages over energy, so counts and shares are approximate.", "A shell's centre is the mean energy of the middle 80% of its filled states, over all its element's atoms, and its marks are the means around their 10% and 90% points. Its count includes its share of the bonds, so a formally empty shell has one too.", "What a shell has below the lowest energy that is counted, as in the 2s bands of N, O and F, is left out, so its count can be short.", "Energies are from the valence-band top, and states are counted down to −12 eV. A shell may have gaps between its marks, so its centre is a mean and needn't be a level. Weight in a distant band can pull a mark far out, and the centre too.", "The shares of the highest filled and the lowest empty state are means over any states that are degenerate with them. Those within 0.3 eV can differ, since a flatter band nearby can outweigh that state.", "The rest of the states lies in shells that aren't named, such as most elements' outer s, or in no orbital, as between the atoms.", "The remaining notes are on the crystal's structure and ground state.", "In a crystal of molecules, the gap in r²SCAN+rVV10 was typically 35 to 45% narrower than by G₀W₀ in our tests."], "values": {"filled_shells": {"C 2p": {"electrons_per_atom": 2.7, "centre_eV": -4.97, "lower_mark_eV": -8.9, "upper_mark_eV": -1.1}, "H 1s": {"electrons_per_atom": 0.5, "centre_eV": -5.86, "lower_mark_eV": -9.1, "upper_mark_eV": -3.1}, "O 2p": {"electrons_per_atom": 4.8, "centre_eV": -4.36, "lower_mark_eV": -8.4, "upper_mark_eV": -1.4}, "N 2p": {"electrons_per_atom": 3.0, "centre_eV": -4.9, "lower_mark_eV": -9.1, "upper_mark_eV": -0.9}, "S 3p": {"electrons_per_atom": 3.5, "centre_eV": -3.39, "lower_mark_eV": -7.8, "upper_mark_eV": -0.1}, "Cl 3p": {"electrons_per_atom": 5.7, "centre_eV": -0.7, "lower_mark_eV": -1.3, "upper_mark_eV": -0.5}}, "shares_within_0.3_eV_of_the_valence_band_top_percent": {"S 3p": 37, "C 2p": 24, "O 2p": 18, "Cl 3p": 14, "N 2p": 5, "H 1s": 1, "the rest": 1}, "shares_within_0.3_eV_of_the_conduction_band_bottom_percent": {"C 2p": 59, "S 3p": 17, "N 2p": 12, "O 2p": 4, "H 1s": 2, "the rest": 6}, "shares_of_the_highest_filled_state_percent": {"S 3p": 39, "C 2p": 21, "O 2p": 16, "Cl 3p": 13, "N 2p": 9, "H 1s": 1, "the rest": 1}, "shares_of_the_lowest_empty_state_percent": {"C 2p": 61, "S 3p": 16, "N 2p": 10, "O 2p": 4, "H 1s": 2, "Cl 3p": 1, "the rest": 7}}, "structure": {"cell": {"a": 5.912, "b": 7.968, "c": 14.754, "beta": 90.89}, "sites": [["C", "4e", 0.0296, 0.2185, 0.4857], ["C", "4e", 0.107, 0.6694, 0.4648], ["C", "4e", 0.1313, 0.5337, 0.3151], ["C", "4e", 0.2149, 0.1718, 0.5354], ["H", "4e", 0.0105, 0.6743, 0.0817], ["H", "4e", 0.0155, 0.5142, 0.258], ["H", "4e", 0.179, 0.0868, 0.8447], ["H", "4e", 0.2831, 0.5988, 0.2932], ["H", "4e", 0.3479, 0.0878, 0.5153], ["H", "4e", 0.3436, 0.6354, 0.5529], ["H", "4e", 0.3828, 0.6424, 0.7028], ["H", "4e", 0.4672, 0.6919, 0.1544], ["O", "4e", 0.2981, 0.5997, 0.4881], ["O", "4e", 0.3772, 0.7054, 0.6456], ["N", "4e", 0.0176, 0.634, 0.3831], ["S", "4e", 0.2268, 0.2388, 0.1395], ["Cl", "4e", 0.3628, 0.5372, 0.834]], "relaxed_in": "r²SCAN+rVV10", "starting_structure": "a measured one from the Crystallography Open Database"}, "ground_state": {"method": "r²SCAN+rVV10", "program": "our DFT code", "energy_above_hull_meV_per_atom": 199, "magnetic_order": "none"}, "run_times": {"this_property": ["Our DFT code, r²SCAN+rVV10 single point with density of states (68 atoms, 60 k-points, 280-point k-mesh for the density of states): 3.2 min on 16 vCPUs (Intel Xeon)."]}}